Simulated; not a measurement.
{"formula": "Mg6IrAg5", "space_group": "Immm", "property": "Bader charges", "method": {"name": "r²SCAN, with Bader's analysis of the density", "program": "our DFT code", "known_error": "In our tests on over 100 crystals, our DFT code's and VASP's mean charges of an element differed by 0.01 e in the median, and by about 0.3 e at most, in perchlorates, where our DFT code's match a calculation with all the electrons."}, "notes": ["Sites are numbered by element in the order of the structure's list, and are given only where an element's atoms differ by 0.05 e or more.", "A Bader charge is not an oxidation state: in a salt it's usually smaller, and in an alloy it also counts how the atoms share the space.", "Our own script averages the atoms' charges, and gives any maximum of the density on a bond between two like atoms of a non-metal or metalloid to those atoms.", "Electrons between the atoms, as in an electride, count as an atom's unless the density has a maximum there.", "The values leave out spin–orbit coupling."], "values": {"mean_charges_e": {"Mg": 1.57, "Ir": -2.81, "Ag": -1.32}, "charges_of_unlike_sites_e": {"Ag1": -1.26, "Ag2": -1.3, "Ag3": -1.38}, "mean_basin_volumes_Å3": {"Mg": 6.0, "Ir": 34.8, "Ag": 27.6}}, "structure": {"cell": {"a": 4.624, "b": 6.481, "c": 13.923}, "sites": [["Mg", "4g", 0, 0.2322, 0], ["Mg", "8l", 0, 0.2582, 0.3408], ["Ir", "2b", 0, 0.5, 0.5], ["Ag", "2c", 0.5, 0.5, 0], ["Ag", "4i", 0, 0, 0.1726], ["Ag", "4j", 0.5, 0, 0.3309]], "relaxed_in": "r²SCAN", "starting_structure": "a calculated one from the Alexandria database"}, "ground_state": {"method": "r²SCAN", "program": "our DFT code", "energy_above_hull_meV_per_atom": 5, "magnetic_order": "none"}, "run_times": {"this_property": ["Our DFT code, r²SCAN single point with Bader charges (12 atoms, 480 k-points): 13 s on 16 vCPUs (AMD EPYC)."]}}